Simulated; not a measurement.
{"formula": "LaRu2Ge2", "space_group": "I4/mmm", "property": "Bader charges", "method": {"name": "r²SCAN, with Bader's analysis of the density", "program": "our DFT code", "known_error": "In our tests on over 100 crystals, our DFT code's and VASP's mean charges of an element differed by 0.01 e in the median, and by about 0.3 e at most, in perchlorates, where our DFT code's match a calculation with all the electrons."}, "notes": ["A Bader charge is not an oxidation state: in a salt it's usually smaller, and in an alloy it also counts how the atoms share the space.", "Our own script averages the atoms' charges, and gives any maximum of the density on a bond between two like atoms of a non-metal or metalloid to those atoms.", "Electrons between the atoms, as in an electride, count as an atom's unless the density has a maximum there."], "structure": {"cell": {"a": 4.309, "c": 10.134}, "sites": [["La", "2a", 0, 0, 0], ["Ru", "4d", 0, 0.5, 0.25], ["Ge", "4e", 0, 0, 0.3625]], "relaxed_in": "r²SCAN", "starting_structure": "a calculated one from the Materials Project"}, "values": {"mean_charges_e": {"La": 1.6, "Ru": -0.6, "Ge": -0.2}, "mean_basin_volumes_Å3": {"La": 21.2, "Ru": 19.0, "Ge": 17.4}}, "ground_state": {"method": "r²SCAN", "program": "our DFT code", "energy_above_hull_meV_per_atom": 0, "magnetic_order": "none"}, "run_times": {"this_property": ["Our DFT code, r²SCAN single point with Bader charges (5 atoms, 972 k-points): 10 s on 4 vCPUs (Intel Xeon)."]}}